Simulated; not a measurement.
{"formula": "Y2Ir4GaSi3", "space_group": "P-4m2", "property": "Mössbauer parameters", "of": {"nucleus": "193Ir"}, "method": {"name": "r²SCAN", "program": "dft", "known_error": "These runs use's own PAW data, which differ from the ground state's."}, "notes": ["Spin–orbit coupling is left out, which can move the gradients at and beside Ir. In our tests it moved some heavy elements' by next to nothing, and Bi's in Bi₂Se₃ by over half."], "structure": {"cell": {"a": 4.115, "c": 9.936}, "sites": [["Y", "2g", 0, 0.5, 0.2513], ["Ir", "1a", 0, 0, 0], ["Ir", "1b", 0.5, 0.5, 0], ["Ir", "2g", 0, 0.5, 0.6365], ["Ga", "1c", 0.5, 0.5, 0.5], ["Si", "1d", 0, 0, 0.5], ["Si", "2g", 0, 0.5, 0.8717]], "relaxed_in": "r²SCAN", "starting_structure": "a calculated one from the Alexandria database"}, "values": {"sites": {"Ir1": {"isomer_shift_mm_per_s": 0.03, "quadrupole_splitting_mm_per_s": 1.82, "Vzz_1e21_V_per_m2": 11.8, "asymmetry": 0, "Vzz_axis": "along c"}, "Ir2": {"isomer_shift_mm_per_s": 0.02, "quadrupole_splitting_mm_per_s": 1.86, "Vzz_1e21_V_per_m2": 12.0, "asymmetry": 0, "Vzz_axis": "along c"}, "Ir3": {"isomer_shift_mm_per_s": 1.36, "quadrupole_splitting_mm_per_s": 1.88, "Vzz_1e21_V_per_m2": 12.1, "asymmetry": 0.25, "Vzz_axis": "at right angles to c"}}, "mean_isomer_shift_mm_per_s": 0.69}, "ground_state": {"method": "r²SCAN", "program": "dft", "energy_above_hull_meV_per_atom": 9, "magnetic_order": "none"}, "notes_on_the_results": {"notes": ["The parameters are for atoms at rest. Velocities are for the γ ray of 73 keV. The splitting has the sign of eQVzz, for the ground level's tabulated quadrupole moment Q of +751 mb (Stone, IAEA, INDC(NDS)-0833, 2021). A site's number counts its element's sites in the structure's order.", "By Löwdin's projections in the DFT code, Ir1's d orbitals hold 8.11 electrons, and dxy + dx²−y² − (dxz + dyz)/2 − dz² is −0.22, with z along the axis of Vzz; Ir2's d orbitals hold 8.11 electrons, and dxy + dx²−y² − (dxz + dyz)/2 − dz² is −0.20, with z along the axis of Vzz; Ir3's d orbitals hold 8.18 electrons, and dxy + dx²−y² − (dxz + dyz)/2 − dz² is −0.05, with z along the axis of Vzz. These counts move charge from anions to cations, so they compare only between sites with like neighbours, and to about 0.03 electron. A positive imbalance makes Vzz more positive, but uneven p orbitals, which aren't counted, often outweigh it.", "The isomer shift is against Ir metal, from the density at the nucleus by a straight line that is fitted to the measured shifts of 7 sites. So few sites make the known error itself unsure, and five of them are complex ions, which we calculated in salts of our own choice."]}, "run_times": {"this_property": ["r²SCAN single point with electric field gradients (10 atoms, 2,352 k-points): 2.8 min on 4 vCPUs (Intel Xeon).", "r²SCAN single point with electric field gradients on a coarser k-mesh as a check (10 atoms, 1,152 k-points): 31 s on 4 vCPUs (Intel Xeon).", "r²SCAN single point (10 atoms, 576 k-points): 36 s on 4 vCPUs (AMD EPYC).", "Together these used 16 vCPU-minutes."]}}